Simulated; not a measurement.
{"series": "Ions by the loss of Cl from MCl3Br, in the gas", "what_changes": "the central atom, M", "about": "These values are gathered from the members' own records, and the series may have further members that aren't given here. A pair of members is compared in the methods that have both. The methods disagree on it if two put it in opposite orders, each by more than any stated margin, and it's otherwise too close to tell if one is within that margin. Signs are counted likewise. A percentage is null where the mean size is within the margin. Agreement between methods doesn't show that they're right.", "quantities": [{"quantity": "the threshold at 0 K of dissociative attachment, with the electron on what is lost, in eV", "methods_and_checks": ["A threshold is the least energy that an electron has to bring for the parts at rest, with no barrier or resonance calculated, and a negative one means that the step gives out energy. Single points in PySCF, in a triple-zeta basis with diffuse functions (quadruple zeta for CCSD(T)), on ωB97X-D3(BJ) structures, with a shared spin–orbit shift and, unless the value is vertical, zero-point energy. A member may never have been made. Each ion has the lowest form that any start reached. Other isomers weren't searched for, and may lie lower. Thresholds of attachment aren't checked against measurements."], "members": [{"member": "e⁻ + TiCl3Br → TiCl2Br + Cl⁻", "note": "ωB97M-V is 0.43 eV from CCSD(T) for this value, so the main value is unsure. CCSD(T) is unsure, since its triples move it by 0.66 eV for this value.", "ωB97M-V": 0.02, "PBE0-D3(BJ)": 0.28, "r²SCAN-D4": 0.59, "B2GP-PLYP-D3(BJ)": 0.54, "CCSD(T)": 0.46}, {"member": "e⁻ + ZrCl3Br → ZrCl2Br + Cl⁻", "ωB97M-V": 1.26, "PBE0-D3(BJ)": 1.34, "r²SCAN-D4": 1.37, "B2GP-PLYP-D3(BJ)": 1.43, "CCSD(T)": 1.36}, {"member": "e⁻ + HfCl3Br → HfCl2Br + Cl⁻", "ωB97M-V": 1.63, "PBE0-D3(BJ)": 1.66, "r²SCAN-D4": 1.67, "B2GP-PLYP-D3(BJ)": 1.75, "CCSD(T)": 1.67}, {"member": "e⁻ + TaCl3Br → TaCl2Br + Cl⁻", "note": "The methods disagree on the spin of TaCl2Br: the singlet is lower in ωB97M-V, by up to 0.04 eV. The relaxed TaCl2Br is taken as the triplet in every method.", "ωB97M-V": 0.86, "PBE0-D3(BJ)": 0.94, "r²SCAN-D4": 0.98, "B2GP-PLYP-D3(BJ)": 1.02, "CCSD(T)": 0.88}, {"member": "e⁻ + MoCl3Br → MoCl2Br + Cl⁻", "ωB97M-V": -0.27, "PBE0-D3(BJ)": -0.08, "r²SCAN-D4": 0.1, "B2GP-PLYP-D3(BJ)": 0.02, "CCSD(T)": -0.16}, {"member": "e⁻ + WCl3Br → WCl2Br + Cl⁻", "ωB97M-V": 0.23, "PBE0-D3(BJ)": 0.35, "r²SCAN-D4": 0.47, "B2GP-PLYP-D3(BJ)": 0.44, "CCSD(T)": 0.23}, {"member": "e⁻ + RuCl3Br → RuCl2Br + Cl⁻", "note": "The methods disagree on the spin of RuCl3Br: the quintet is lower in r²SCAN-D4, by up to 0.02 eV. The relaxed RuCl3Br is taken as the singlet in every method.", "ωB97M-V": -1.21, "PBE0-D3(BJ)": -1.09, "r²SCAN-D4": -0.96, "B2GP-PLYP-D3(BJ)": -0.86, "CCSD(T)": -1.13}, {"member": "e⁻ + IrCl3Br → IrCl2Br + Cl⁻", "note": "The doublet of IrCl3Br lies too close to its quartet to be sure of its spin.", "ωB97M-V": -1.53, "PBE0-D3(BJ)": -1.2, "r²SCAN-D4": -0.98, "B2GP-PLYP-D3(BJ)": -1.29, "CCSD(T)": -1.42}, {"member": "e⁻ + CCl3Br → CCl2Br + Cl⁻", "ωB97M-V": -0.66, "PBE0-D3(BJ)": -0.74, "r²SCAN-D4": -0.86, "B2GP-PLYP-D3(BJ)": -0.7, "CCSD(T)": -0.62}, {"member": "e⁻ + SiCl3Br → SiCl2Br + Cl⁻", "ωB97M-V": 1.09, "PBE0-D3(BJ)": 0.97, "r²SCAN-D4": 0.9, "B2GP-PLYP-D3(BJ)": 1.02, "CCSD(T)": 1.1}, {"member": "e⁻ + GeCl3Br → GeCl2Br + Cl⁻", "ωB97M-V": 0.14, "PBE0-D3(BJ)": 0.14, "r²SCAN-D4": 0.06, "B2GP-PLYP-D3(BJ)": 0.2, "CCSD(T)": 0.26}, {"member": "e⁻ + SnCl3Br → SnCl2Br + Cl⁻", "ωB97M-V": -0.05, "PBE0-D3(BJ)": -0.07, "r²SCAN-D4": -0.14, "B2GP-PLYP-D3(BJ)": -0.05, "CCSD(T)": 0.04}], "agreement": {"margin": 0.05, "all methods": {"on_each_member's_sign": {"agree": 9, "disagree": 1, "too_close_to_tell": 2}, "on_each_pair's_order": {"agree": 59, "disagree": 4, "too_close_to_tell": 3}}, "PBE0-D3(BJ) against ωB97M-V": {"on_each_member's_sign": {"agree": 10, "disagree": 0, "too_close_to_tell": 2}, "on_each_pair's_order": {"agree": 63, "disagree": 1, "too_close_to_tell": 2}, "mean_difference": 0.0825, "mean_absolute_difference_as_percent_of_the_mean_size": 16.0, "mean_absolute_difference_in_changes_between_members_as_percent_of_their_mean_size": 13.6}, "r²SCAN-D4 against ωB97M-V": {"on_each_member's_sign": {"agree": 9, "disagree": 1, "too_close_to_tell": 2}, "on_each_pair's_order": {"agree": 60, "disagree": 4, "too_close_to_tell": 2}, "mean_difference": 0.141, "mean_absolute_difference_as_percent_of_the_mean_size": 31.4, "mean_absolute_difference_in_changes_between_members_as_percent_of_their_mean_size": 27.2}, "B2GP-PLYP-D3(BJ) against ωB97M-V": {"on_each_member's_sign": {"agree": 9, "disagree": 0, "too_close_to_tell": 3}, "on_each_pair's_order": {"agree": 62, "disagree": 3, "too_close_to_tell": 1}, "mean_difference": 0.168, "mean_absolute_difference_as_percent_of_the_mean_size": 24.9, "mean_absolute_difference_in_changes_between_members_as_percent_of_their_mean_size": 17.4}, "CCSD(T) against ωB97M-V": {"on_each_member's_sign": {"agree": 10, "disagree": 0, "too_close_to_tell": 2}, "on_each_pair's_order": {"agree": 63, "disagree": 2, "too_close_to_tell": 1}, "mean_difference": 0.0967, "mean_absolute_difference_as_percent_of_the_mean_size": 13.0, "mean_absolute_difference_in_changes_between_members_as_percent_of_their_mean_size": 9.2}}}, {"quantity": "the threshold at 0 K of dissociative ionisation, in eV", "methods_and_checks": ["A threshold is the least energy that an electron has to bring for the parts at rest, with no barrier or resonance calculated, and a negative one means that the step gives out energy. Single points in PySCF, in a triple-zeta basis with diffuse functions (quadruple zeta for CCSD(T)), on ωB97X-D3(BJ) structures, with a shared spin–orbit shift and, unless the value is vertical, zero-point energy. A member may never have been made. Each ion has the lowest form that any start reached. Other isomers weren't searched for, and may lie lower. The check that follows covers only the members that are marked as within it. On 16 measured thresholds of dissociative ionisation (of halomethanes, three hydrides and three carbonyls), ωB97M-V is off by a mean of 0.25 eV (2.1%), which passes the limit of 3% that was set beforehand, as do its trends."], "members": [{"member": "e⁻ + TiCl3Br → TiCl2Br⁺ + Cl + 2 e⁻", "ωB97M-V": 12.7, "PBE0-D3(BJ)": 12.67, "r²SCAN-D4": 12.72, "B2GP-PLYP-D3(BJ)": 12.65, "CCSD(T)": 12.71}, {"member": "e⁻ + ZrCl3Br → ZrCl2Br⁺ + Cl + 2 e⁻", "ωB97M-V": 12.68, "PBE0-D3(BJ)": 12.6, "r²SCAN-D4": 12.65, "B2GP-PLYP-D3(BJ)": 12.68, "CCSD(T)": 12.7}, {"member": "e⁻ + HfCl3Br → HfCl2Br⁺ + Cl + 2 e⁻", "ωB97M-V": 12.94, "PBE0-D3(BJ)": 12.86, "r²SCAN-D4": 12.95, "B2GP-PLYP-D3(BJ)": 12.93, "CCSD(T)": 12.93}, {"member": "e⁻ + TaCl3Br → TaCl2Br⁺ + Cl + 2 e⁻", "ωB97M-V": 11.91, "PBE0-D3(BJ)": 11.85, "r²SCAN-D4": 11.85, "B2GP-PLYP-D3(BJ)": 11.82, "CCSD(T)": 11.78}, {"member": "e⁻ + MoCl3Br → MoCl2Br⁺ + Cl + 2 e⁻", "ωB97M-V": 12.32, "PBE0-D3(BJ)": 12.3, "r²SCAN-D4": 12.33, "B2GP-PLYP-D3(BJ)": 12.24, "CCSD(T)": 12.22}, {"member": "e⁻ + WCl3Br → WCl2Br⁺ + Cl + 2 e⁻", "note": "The singlet of WCl2Br⁺ lies too close to its triplet to be sure of its spin.", "ωB97M-V": 12.04, "PBE0-D3(BJ)": 11.99, "r²SCAN-D4": 12.01, "B2GP-PLYP-D3(BJ)": 11.96, "CCSD(T)": 11.91}, {"member": "e⁻ + RuCl3Br → RuCl2Br⁺ + Cl + 2 e⁻", "note": "The methods disagree on the spin of RuCl3Br: the quintet is lower in r²SCAN-D4, by up to 0.02 eV. The relaxed RuCl3Br is taken as the singlet in every method. The quintet of RuCl2Br⁺ lies too close to its triplet to be sure of its spin.", "ωB97M-V": 11.96, "PBE0-D3(BJ)": 11.78, "r²SCAN-D4": 11.72, "B2GP-PLYP-D3(BJ)": 11.78, "CCSD(T)": 11.76}, {"member": "e⁻ + IrCl3Br → IrCl2Br⁺ + Cl + 2 e⁻", "note": "The methods disagree on the spin of IrCl2Br⁺: the doublet is lower in B2GP-PLYP-D3(BJ), by up to 0.04 eV. The relaxed IrCl2Br⁺ is taken as the quartet in every method. The doublet of IrCl3Br lies too close to its quartet to be sure of its spin.", "ωB97M-V": 11.65, "PBE0-D3(BJ)": 11.66, "r²SCAN-D4": 11.72, "B2GP-PLYP-D3(BJ)": 11.5, "CCSD(T)": 11.58}, {"member": "e⁻ + CCl3Br → CCl2Br⁺ + Cl + 2 e⁻", "note": "It's within the check.", "ωB97M-V": 10.84, "PBE0-D3(BJ)": 10.76, "r²SCAN-D4": 10.66, "B2GP-PLYP-D3(BJ)": 10.72, "CCSD(T)": 10.88}, {"member": "e⁻ + SiCl3Br → SiCl2Br⁺ + Cl + 2 e⁻", "ωB97M-V": 12.35, "PBE0-D3(BJ)": 12.35, "r²SCAN-D4": 12.35, "B2GP-PLYP-D3(BJ)": 12.27, "CCSD(T)": 12.36}, {"member": "e⁻ + GeCl3Br → GeCl2Br⁺ + Cl + 2 e⁻", "ωB97M-V": 12.08, "PBE0-D3(BJ)": 12.05, "r²SCAN-D4": 12.09, "B2GP-PLYP-D3(BJ)": 12.03, "CCSD(T)": 12.08}, {"member": "e⁻ + SnCl3Br → SnCl2Br⁺ + Cl + 2 e⁻", "ωB97M-V": 12.05, "PBE0-D3(BJ)": 11.99, "r²SCAN-D4": 12.06, "B2GP-PLYP-D3(BJ)": 11.98, "CCSD(T)": 12.05}], "agreement": {"margin": 0.05, "all methods": {"on_each_member's_sign": {"agree": 12, "disagree": 0}, "on_each_pair's_order": {"agree": 59, "disagree": 0, "too_close_to_tell": 7}}, "PBE0-D3(BJ) against ωB97M-V": {"on_each_member's_sign": {"agree": 12, "disagree": 0}, "on_each_pair's_order": {"agree": 60, "disagree": 0, "too_close_to_tell": 6}, "mean_difference": -0.055, "mean_absolute_difference_as_percent_of_the_mean_size": 0.5, "mean_absolute_difference_in_changes_between_members_as_percent_of_their_mean_size": 8.8}, "r²SCAN-D4 against ωB97M-V": {"on_each_member's_sign": {"agree": 12, "disagree": 0}, "on_each_pair's_order": {"agree": 59, "disagree": 0, "too_close_to_tell": 7}, "mean_difference": -0.0342, "mean_absolute_difference_as_percent_of_the_mean_size": 0.5, "mean_absolute_difference_in_changes_between_members_as_percent_of_their_mean_size": 14.8}, "B2GP-PLYP-D3(BJ) against ωB97M-V": {"on_each_member's_sign": {"agree": 12, "disagree": 0}, "on_each_pair's_order": {"agree": 60, "disagree": 0, "too_close_to_tell": 6}, "mean_difference": -0.08, "mean_absolute_difference_as_percent_of_the_mean_size": 0.7, "mean_absolute_difference_in_changes_between_members_as_percent_of_their_mean_size": 9.7}, "CCSD(T) against ωB97M-V": {"on_each_member's_sign": {"agree": 12, "disagree": 0}, "on_each_pair's_order": {"agree": 60, "disagree": 0, "too_close_to_tell": 6}, "mean_difference": -0.0467, "mean_absolute_difference_as_percent_of_the_mean_size": 0.5, "mean_absolute_difference_in_changes_between_members_as_percent_of_their_mean_size": 14.1}}}, {"quantity": "the threshold at 0 K of dissociative attachment, with the electron on what remains, in eV", "methods_and_checks": ["A threshold is the least energy that an electron has to bring for the parts at rest, with no barrier or resonance calculated, and a negative one means that the step gives out energy. Single points in PySCF, in a triple-zeta basis with diffuse functions (quadruple zeta for CCSD(T)), on ωB97X-D3(BJ) structures, with a shared spin–orbit shift and, unless the value is vertical, zero-point energy. A member may never have been made. Each ion has the lowest form that any start reached. Other isomers weren't searched for, and may lie lower. Thresholds of attachment aren't checked against measurements."], "members": [{"member": "e⁻ + TiCl3Br → TiCl2Br⁻ + Cl", "note": "ωB97M-V is 0.60 eV from CCSD(T) for this value, so the main value is unsure. CCSD(T) is unsure, since its triples move it by 1.06 eV for this value.", "ωB97M-V": 1.33, "PBE0-D3(BJ)": 1.67, "r²SCAN-D4": 2.24, "B2GP-PLYP-D3(BJ)": 1.98, "CCSD(T)": 1.93}, {"member": "e⁻ + ZrCl3Br → ZrCl2Br⁻ + Cl", "note": "The methods disagree on the spin of ZrCl2Br⁻: the triplet is lower in PBE0-D3(BJ) and r²SCAN-D4, by up to 0.07 eV. The relaxed ZrCl2Br⁻ is taken as the singlet in every method. In ωB97M-V, ZrCl2Br⁻ is a mixture of spins (⟨S²⟩ is 0.33, against 0.00 for a pure singlet), and no energy is corrected for that.", "ωB97M-V": 3.39, "PBE0-D3(BJ)": 3.52, "r²SCAN-D4": 3.6, "B2GP-PLYP-D3(BJ)": 3.61, "CCSD(T)": 3.44}, {"member": "e⁻ + HfCl3Br → HfCl2Br⁻ + Cl", "ωB97M-V": 3.86, "PBE0-D3(BJ)": 3.97, "r²SCAN-D4": 4.13, "B2GP-PLYP-D3(BJ)": 3.91, "CCSD(T)": 3.73}, {"member": "e⁻ + TaCl3Br → TaCl2Br⁻ + Cl", "ωB97M-V": 2.92, "PBE0-D3(BJ)": 2.92, "r²SCAN-D4": 3.08, "B2GP-PLYP-D3(BJ)": 3.09, "CCSD(T)": 2.88}, {"member": "e⁻ + MoCl3Br → MoCl2Br⁻ + Cl", "note": "CCSD(T) is unsure, since its triples move it by 0.62 eV for this value.", "ωB97M-V": 0.7, "PBE0-D3(BJ)": 0.96, "r²SCAN-D4": 1.28, "B2GP-PLYP-D3(BJ)": 1.06, "CCSD(T)": 0.78}, {"member": "e⁻ + WCl3Br → WCl2Br⁻ + Cl", "ωB97M-V": 1.87, "PBE0-D3(BJ)": 1.99, "r²SCAN-D4": 2.23, "B2GP-PLYP-D3(BJ)": 2.12, "CCSD(T)": 1.81}, {"member": "e⁻ + RuCl3Br → RuCl2Br⁻ + Cl", "note": "The methods disagree on the spin of RuCl3Br: the quintet is lower in r²SCAN-D4, by up to 0.02 eV. The relaxed RuCl3Br is taken as the singlet in every method. CCSD(T) is unsure, since its triples move it by 0.85 eV for this value.", "ωB97M-V": -1.48, "PBE0-D3(BJ)": -1.14, "r²SCAN-D4": -0.76, "B2GP-PLYP-D3(BJ)": -0.98, "CCSD(T)": -1.4}, {"member": "e⁻ + IrCl3Br → IrCl2Br⁻ + Cl", "note": "The doublet of IrCl3Br lies too close to its quartet to be sure of its spin. The quartet of IrCl2Br⁻ lies too close to its doublet to be sure of its spin.", "ωB97M-V": -1.48, "PBE0-D3(BJ)": -0.94, "r²SCAN-D4": -0.5, "B2GP-PLYP-D3(BJ)": -1.12, "CCSD(T)": -1.34}, {"member": "e⁻ + CCl3Br → CCl2Br⁻ + Cl", "ωB97M-V": 0.83, "PBE0-D3(BJ)": 0.84, "r²SCAN-D4": 0.68, "B2GP-PLYP-D3(BJ)": 0.77, "CCSD(T)": 0.71}, {"member": "e⁻ + SiCl3Br → SiCl2Br⁻ + Cl", "ωB97M-V": 1.58, "PBE0-D3(BJ)": 1.62, "r²SCAN-D4": 1.7, "B2GP-PLYP-D3(BJ)": 1.61, "CCSD(T)": 1.62}, {"member": "e⁻ + GeCl3Br → GeCl2Br⁻ + Cl", "ωB97M-V": -0.15, "PBE0-D3(BJ)": -0.08, "r²SCAN-D4": -0.08, "B2GP-PLYP-D3(BJ)": -0.09, "CCSD(T)": -0.07}, {"member": "e⁻ + SnCl3Br → SnCl2Br⁻ + Cl", "ωB97M-V": -0.53, "PBE0-D3(BJ)": -0.51, "r²SCAN-D4": -0.51, "B2GP-PLYP-D3(BJ)": -0.64, "CCSD(T)": -0.54}], "agreement": {"margin": 0.05, "all methods": {"on_each_member's_sign": {"agree": 12, "disagree": 0}, "on_each_pair's_order": {"agree": 61, "disagree": 4, "too_close_to_tell": 1}}, "PBE0-D3(BJ) against ωB97M-V": {"on_each_member's_sign": {"agree": 12, "disagree": 0}, "on_each_pair's_order": {"agree": 63, "disagree": 1, "too_close_to_tell": 2}, "mean_difference": 0.165, "mean_absolute_difference_as_percent_of_the_mean_size": 9.8, "mean_absolute_difference_in_changes_between_members_as_percent_of_their_mean_size": 8.9}, "r²SCAN-D4 against ωB97M-V": {"on_each_member's_sign": {"agree": 12, "disagree": 0}, "on_each_pair's_order": {"agree": 61, "disagree": 2, "too_close_to_tell": 3}, "mean_difference": 0.354, "mean_absolute_difference_as_percent_of_the_mean_size": 22.6, "mean_absolute_difference_in_changes_between_members_as_percent_of_their_mean_size": 20.0}, "B2GP-PLYP-D3(BJ) against ωB97M-V": {"on_each_member's_sign": {"agree": 12, "disagree": 0}, "on_each_pair's_order": {"agree": 63, "disagree": 2, "too_close_to_tell": 1}, "mean_difference": 0.207, "mean_absolute_difference_as_percent_of_the_mean_size": 14.0, "mean_absolute_difference_in_changes_between_members_as_percent_of_their_mean_size": 12.8}, "CCSD(T) against ωB97M-V": {"on_each_member's_sign": {"agree": 12, "disagree": 0}, "on_each_pair's_order": {"agree": 62, "disagree": 3, "too_close_to_tell": 1}, "mean_difference": 0.0592, "mean_absolute_difference_as_percent_of_the_mean_size": 7.1, "mean_absolute_difference_in_changes_between_members_as_percent_of_their_mean_size": 8.7}}}]}